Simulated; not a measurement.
{"formula": "(C3H6O)(Br2)", "space_group": "C2/c", "property": "relaxed structure and formation energy", "method": {"name": "r²SCAN+rVV10", "program": "dft", "known_error": "On molecular and organic crystals with hydrogen in our tests, none with a Hubbard U, it put 14 formation energies 0.1 eV per atom below their measured enthalpies, and made volumes 5% too small, on average. Its competing phases and elements may have used any of our builds. Put on one zero, their energies agreed within 0.13 meV per atom in nine of ten, but about one magnetic run in fifty ended in another state."}, "notes": ["The hull is built from a list of measured and predicted phases of these elements, in the same method. Most of those were relaxed by a learned potential and then loosely by DFT, which in a few left the potential's cell as it was.", "The formation energy leaves out zero-point energy, which matters with so much hydrogen.", "The cohesive energy is relative to free atoms, and not to free molecules.", "An organic compound can lie far above the hull and still keep, since its bonds change only over high barriers.", "A label such as C1 counts that element's sites, in the structure's order.", "The formation energy is relative to graphite, H₂ molecules, O₂ molecules and solid Br₂.", "Our list of phases has no other structure of this formula, so none was compared.", "In a crystal of molecules, the gap in r²SCAN+rVV10 was typically 35 to 45% narrower than by G₀W₀ in our tests."], "structure": {"cell": {"a": 7.605, "b": 7.216, "c": 11.429, "beta": 101.01}, "sites": [["C", "4e", 0, 0.2234, 0.25], ["C", "8f", 0.1292, 0.33, 0.3398], ["H", "8f", 0.0603, 0.3671, 0.4124], ["H", "8f", 0.1676, 0.4592, 0.3021], ["H", "8f", 0.2467, 0.2474, 0.3762], ["O", "4e", 0, 0.0529, 0.25], ["Br", "8f", 0.1718, 0.1538, 0.9239]], "relaxed_in": "r²SCAN+rVV10", "before_relaxation": {"source": "a measured one, of the deuterated compound, from the Crystallography Open Database", "space_group": "C2/c", "cell": {"a": 7.582, "b": 7.375, "c": 12.042, "beta": 102.26}, "sites": [["C", "4e", 0, 0.2212, 0.25], ["C", "8f", 0.1269, 0.3275, 0.3398], ["H", "8f", 0.0539, 0.4051, 0.3881], ["H", "8f", 0.2046, 0.4148, 0.3063], ["H", "8f", 0.211, 0.2433, 0.3939], ["O", "4e", 0, 0.0544, 0.25], ["Br", "8f", 0.1726, 0.158, 0.9275]]}}, "values": {"formation_energy_eV_per_atom": -0.286, "energy_above_hull_meV_per_atom": 156, "cohesive_energy_eV_per_atom": 3.87, "band_gap_eV": 2.61, "gap_is_direct": false, "least_direct_gap_eV": 2.64, "density_g_per_cm3": 2.35, "volume_Å3_per_atom": 12.83, "magnetic_order": "none", "dimensions_of_bonding": 0, "is_polar": false, "nearest_neighbours_Å": {"C–H": 1.09, "C–O": 1.23, "Br–Br": 2.36}, "neighbours": {"C1": "1 O at 1.23 Å and 2 C at 1.49 Å", "C2": "3 H (2 at 1.09 and 1 at 1.10 Å) and 1 C at 1.49 Å", "H1, H2 and H3": "1 C at 1.09 to 1.10 Å", "O": "1 C at 1.23 Å", "Br": "1 Br at 2.36 Å"}, "lowest_mixture_of_other_formulas": [{"formula": "(H3O)Br", "space_group": "R3m", "share_of_atoms": 0.417, "formation_energy_eV_per_atom": -0.827, "structure_is_from": "the Materials Project"}, {"formula": "CH4", "space_group": "I-43m", "share_of_atoms": 0.208, "formation_energy_eV_per_atom": -0.258, "structure_is_from": "the Materials Project"}, {"formula": "C", "share_of_atoms": 0.208}, {"formula": "HBr", "space_group": "Cmc2_1", "share_of_atoms": 0.167, "formation_energy_eV_per_atom": -0.264, "structure_is_from": "the Materials Project"}], "energy_above_that_mixture_meV_per_atom": 156}, "measured": ["Measured at 110 K: a = 7.582 Å, b = 7.375 Å, c = 12.042 Å and β = 102.26° (Jones et al., CrystEngComm, 2013; COD 7211204). That crystal had deuterium in place of hydrogen. The relaxed volume is 6.4% smaller. In the measured cell, the relaxed fractional coordinates put every atom but H within 0.06 Å of its measured place, and every H within 0.43 Å.", "Measured: volume 14.02 Å³/atom (200 K, diffraction).", "Measured: volume 13.71 Å³/atom (110 K, diffraction)."], "notes_on_the_results": {"notes": ["DFT reaches this structure both by itself and after a learned potential has taken the relaxation's first steps. No distortion of lower symmetry was looked for, except any that an order of spins or orbitals brings, so the crystal may be unstable against one.", "Its volume ends 6% smaller than in the measured structure from which it began. The calculation leaves out thermal and zero-point expansion.", "The strongest bonds, judged by their lengths, form separate C₃H₆O and Br₂ groups, and the shortest contact between those is O–Br at 2.62 Å.", "No moments survive from a start with parallel spins.", "The band gap is indirect, from the zone-boundary point k = (1, 0, 0) to a point near k = (0.3, 0, −0.32). The least direct gap lies at a point near k = (0.23, 0, −0.24). Here k is in the reciprocal axes of the conventional cell."]}, "run_times": {"relaxation_and_ground_state": ["r²SCAN+rVV10 single point, 2 runs (24 atoms, 30 k-points, spin-polarised): 4 to 8 s each on 16 vCPUs (AMD EPYC).", "r²SCAN+rVV10 relaxation, 5 runs (24 atoms): from 8 s (120 k-points, 2 steps) to 19 s (30 k-points, 12 steps) on 16 vCPUs, summing to 59 s.", "r²SCAN+rVV10 single point with band energies, 2 runs (24 atoms, 30 k-points): 7 s (bands at 35 k-points) and 8 s (bands at 75 k-points) on 16 vCPUs (AMD EPYC).", "Together these used 23 vCPU-minutes."]}}